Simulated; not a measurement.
{"formula": "C11H12ClF3N2O2RuS", "space_group": "P-1", "property": "Mössbauer parameters", "of": {"nucleus": "99Ru"}, "method": {"name": "r²SCAN+rVV10", "program": "dft", "known_error": "In our tests its isomer shifts missed 11 measured ones by 0.06 mm/s on average, of a range of 1.9."}, "notes": ["The parameters are for atoms at rest. Velocities are for the γ ray of 89.4 keV. The coupling is eQVzz, for the excited level's tabulated quadrupole moment Q of +231 mb (Stone, IAEA, INDC(NDS)-0833, 2021).", "The isomer shift is against Ru metal, from the density at the nucleus by a straight line that is fitted to the measured shifts of 11 sites. Four of those are complex ions, which we calculated in salts of our own choice. We haven't compared this nucleus's calculated couplings with measured ones.", "The remaining notes are on the crystal's structure and ground state.", "In a crystal of molecules, the gap in r²SCAN+rVV10 was typically 35 to 45% narrower than by G₀W₀ in our tests."], "structure": {"cell": {"a": 6.869, "b": 8.079, "c": 13.763, "alpha": 76.89, "beta": 83.25, "gamma": 70.76}, "sites": [["N", "2i", 0.1562, 0.3554, 0.1987], ["N", "2i", 0.3511, 0.382, 0.3783], ["H", "2i", 0.0596, 0.3659, 0.0549], ["H", "2i", 0.043, 0.6953, 0.4639], ["H", "2i", 0.1959, 0.5625, 0.565], ["H", "2i", 0.1352, 0.1529, 0.1338], ["H", "2i", 0.1954, 0.7266, 0.7011], ["H", "2i", 0.215, 1.0123, 0.5919], ["H", "2i", 0.2843, 0.7215, 0.4727], ["H", "2i", 0.3496, 0.6175, 0.8668], ["H", "2i", 0.4009, 0.1886, 0.6502], ["H", "2i", 0.4121, 0.1573, 0.0075], ["H", "2i", 0.4162, 0.3667, 0.0225], ["H", "2i", 0.4435, 0.9145, 0.1844], ["Ru", "2i", 0.4152, 0.199, 0.2895], ["C", "2i", 0.1352, 0.7091, 0.1419], ["C", "2i", 0.1714, 0.2785, 0.1092], ["C", "2i", 0.2014, 0.6234, 0.4857], ["C", "2i", 0.2624, 0.8096, 0.7291], ["C", "2i", 0.2908, 0.4886, 0.4269], ["C", "2i", 0.2724, 0.9729, 0.6665], ["C", "2i", 0.3503, 0.7473, 0.8237], ["C", "2i", 0.3764, 0.072, 0.6999], ["C", "2i", 0.3913, 0.2417, 0.0621], ["C", "2i", 0.4607, 0.8463, 0.8552], ["C", "2i", 0.4669, 0.0126, 0.7945], ["O", "2i", 0.0505, 0.4229, 0.6994], ["O", "2i", 0.1687, 0.4076, 0.8657], ["S", "2i", 0.0016, 0.4551, 0.7995], ["Cl", "2i", 0.1789, 0.0761, 0.4006], ["F", "2i", -0.0143, 0.1219, 0.8616], ["F", "2i", 0.1978, 0.69, 0.0475], ["F", "2i", 0.3029, 0.6834, 0.1912]], "relaxed_in": "r²SCAN+rVV10", "starting_structure": "a measured one from the Crystallography Open Database"}, "values": {"sites": {"Ru": {"isomer_shift_mm_per_s": -0.57, "quadrupole_coupling_mm_per_s": 0.7, "Vzz_1e21_V_per_m2": 9.04, "asymmetry": 0.15, "Vzz_axis": "at 66° to its shortest bond (to N)"}}}, "ground_state": {"method": "r²SCAN+rVV10", "program": "dft", "energy_above_hull_meV_per_atom": 358, "magnetic_order": "none"}, "notes_on_the_results": {"notes": ["By Löwdin's projections, Ru's d orbitals hold 6.86 electrons, and dxy + dx²−y² − (dxz + dyz)/2 − dz² is +0.33, with z along the axis of Vzz. These counts move charge from anions to cations, so they compare only between sites with like neighbours, and to about 0.03 electron. A positive imbalance makes Vzz more positive, but uneven p orbitals, which aren't counted, often outweigh it."]}, "run_times": {"this_property": ["r²SCAN+rVV10 single point with electric field gradients (66 atoms, 72 k-points): 61 s on 16 vCPUs (Intel Xeon).", "r²SCAN+rVV10 single point (66 atoms, 72 k-points): 81 s on 16 vCPUs (Intel Xeon).", "Together these used 38 vCPU-minutes."]}}